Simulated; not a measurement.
{"material": "amorphous SiO₂/largely crystalline HfO₂ with an oxide layer of 75% Na and 25% Dy", "family": "dipole layers between amorphous silica and largely crystalline hafnia", "design": {"dopant": "Na", "codopant": "Dy", "share": 25}, "added_cations_1e14_per_cm2": {"Dy": 1.81, "Na": 5.44}, "method": "Learned potentials made this structure. NEP89 quenched the two films, and PET-MAD relaxed them, and then, with every mass set to 25 u, melted the middle of the stack at 5000 K, held it at 3200 K for 4.5 ps, cooled it to 1400 K in 9 ps and then to 100 K, and relaxed it. r²SCAN in our DFT code at 500 eV (PAW, Γ point, dipole correction) then relaxed it for up to 12 steps, towards 0.12 eV/Å. Atoms tagged 0 stayed where the potentials put them, and those tagged 2 moved as one body. The undoped stacks' and crystalline oxides' values were calculated beforehand in our DFT code, with the same PAW files. A threshold shift is the vacuum step of a blank, which is the same stack with a layer of HfO₂, less this stack's. The learned potential is poor for open 4f shells, so it melted Y in place of Dy, and only the DFT relaxation tells the two apart. There Dy is trivalent, with its 4f electrons held in the core, so their levels are left out of the gap.", "check_against_measurements": "This method missed its check: for six elements, differences between mean shifts were 0.32 V off, where 0.25 was allowed and predicting no change gives 0.44. That supports a large change's direction, and not its size. The other quantities are unchecked. Measured with Dy alone, in other stacks: about −0.25 V from a 1 nm cap, of which an unknown share reached the interface (Van Elshocht et al., Journal of Vacuum Science and Technology B 27, 209, 2009). No measured shift was compared for Na.", "limits": "There is no silicon channel, gate metal or fixed charge, and the layer was put at the interface by hand. The potentials have no explicit long-range electrostatics. PET-MAD's energies favour large dipoles more than r²SCAN's do, so it probably exaggerates differences between layers. The slab's free faces can set its gap. The melt's height is fixed by an assumed volume for each oxide, which the added thickness mostly repeats.", "note": "This is one small glass. Its step scatters from glass to glass by 0.6 to 1.2 V, depending on the layer, so only the mean of many is a prediction. A state's shares are as our DFT code divides it among the atoms, and another division would give other shares.", "caution": "Some of these results are doubtful; see the notes after them.", "zero_of_the_shifts": "The blank only adds HfO₂ to HfO₂, which should shift nothing, yet its vacuum step lies 0.26 ± 0.05 V from that of the stack with no layer, for an unknown cause. So the zero of these shifts is unsure by about that much, and those from the blank were mostly more negative than the measured ones.", "threshold_shift_of_all_cells_V": {"mean": -1.34, "standard_error": 0.082, "cells": 127, "mean_from_the_stack_with_no_layer": -1.087}, "r2SCAN": {"vacuum_step_hafnia_less_silica_eV": -0.444, "slab_gap_eV": 4.037, "highest_filled_state_shares": {"O": 0.94, "Si": 0.0, "Hf": 0.04, "Na": 0.0, "Dy": 0.02}, "lowest_empty_state_shares": {"O": 0.51, "Si": 0.12, "Hf": 0.33, "Na": 0.03, "Dy": 0.0}, "threshold_shift_V": -1.411, "largest_force_left_eV_per_angstrom": 0.123, "dopants": {"Dy": {"effective_coordination_number": 5.43, "oxygen_bond_angstrom": 2.267, "share_of_its_oxygens_on_Si": 0.64, "share_of_its_oxygens_on_Hf": 0.45}, "Na": {"effective_coordination_number": 3.99, "oxygen_bond_angstrom": 2.362, "share_of_its_oxygens_on_Si": 0.71, "share_of_its_oxygens_on_Hf": 0.42}}, "Si_O_Si_bridges": 42, "oxygens_on_one_Si": 12, "O_O_bonds": 0}, "structure_from_the_learned_potentials": {"cell_angstrom": [10.5, 10.5, 28.0], "elements": "O O O O O O O O O O Si O O Si O Si O Si Si Si O O Si O Si Si O O O O O O O O O Si Si Si Si O O O O Si Si Si Si O O O O O O Si O Si Si Si O Si Si O O O Si O O O O O O O Hf O O Hf O O O Hf Hf O Hf O Hf Hf Hf Hf O Hf O O Hf O O O Hf Hf Hf O O O O O O O O O O O O Hf Hf O Hf Hf O O O Hf O O Hf O O O O O Hf O O O O O O Hf O O Hf O O O O Hf O O Na Dy O O Na O Na Na O Na Dy Na", "tags": "00000010100110011001011100111000000101111111001101010010101110101011111111121122221111221121212211222221111222121122121111112121212212212211222211111111111111", "positions_angstrom": [[5.554, 1.892, 6.003], [6.562, 4.452, 5.495], [10.26, 9.547, 7.441], [0.335, 1.472, 8.56], [4.855, 10.169, 7.368], [3.696, 0.195, 5.027], [1.014, 1.298, 14.009], [0.95, 10.071, 5.114], [8.434, 6.521, 14.769], [6.982, 8.707, 7.469], [5.445, 3.518, 6.298], [6.301, 1.299, 16.917], [3.384, 9.459, 10.255], [2.313, 3.588, 5.931], [0.058, 5.784, 7.706], [4.576, 6.58, 9.609], [2.612, 4.126, 11.655], [0.138, 5.9, 6.092], [1.889, 1.726, 8.163], [5.832, 3.62, 13.698], [4.656, 7.613, 8.273], [1.177, 6.378, 11.552], [2.404, 0.363, 13.692], [8.423, 4.251, 9.286], [2.177, 0.62, 5.487], [10.296, 10.442, 8.769], [8.635, 1.43, 14.079], [9.446, 7.709, 12.38], [9.956, 1.126, 11.802], [8.821, 9.131, 5.41], [3.919, 3.954, 5.84], [5.776, 3.847, 7.887], [0.394, 7.495, 5.742], [2.238, 0.575, 7.096], [6.264, 9.827, 5.227], [4.823, 9.102, 10.926], [7.304, 8.705, 5.855], [2.26, 0.078, 10.49], [9.889, 5.212, 9.111], [5.113, 9.806, 12.298], [8.87, 0.042, 9.466], [5.911, 5.557, 9.676], [4.739, 7.451, 10.993], [1.956, 5.158, 10.692], [7.601, 5.665, 5.938], [6.919, 4.729, 8.691], [8.639, 0.602, 10.963], [4.553, 4.182, 14.519], [7.612, 5.646, 7.56], [3.14, 5.809, 9.672], [9.173, 5.46, 5.491], [8.069, 9.843, 11.853], [2.057, 3.175, 7.479], [10.387, 9.056, 5.898], [0.9, 9.914, 9.877], [5.102, 0.3, 5.884], [8.65, 5.105, 14.064], [5.566, 8.991, 8.234], [0.684, 4.504, 9.809], [8.745, 8.965, 13.059], [10.024, 0.899, 13.466], [7.103, 7.134, 5.401], [5.582, 2.927, 12.291], [1.957, 2.213, 5.065], [10.046, 6.424, 11.68], [1.336, 4.87, 5.581], [5.894, 9.456, 9.739], [9.465, 5.187, 12.591], [2.344, 0.513, 12.025], [9.47, 6.401, 10.147], [2.687, 1.419, 9.558], [7.446, 1.633, 11.053], [4.577, 1.914, 15.969], [4.648, 2.005, 19.332], [8.553, 4.44, 18.406], [1.26, 7.266, 21.44], [2.505, 9.391, 14.245], [8.166, 1.831, 19.379], [8.26, 5.9, 22.916], [10.01, 4.601, 22.545], [4.762, 2.017, 21.444], [4.762, 5.897, 22.913], [10.245, 5.467, 18.812], [1.614, 4.665, 18.802], [6.81, 7.495, 15.376], [0.801, 8.278, 17.637], [6.508, 9.849, 22.542], [6.513, 4.604, 22.543], [9.501, 1.471, 17.123], [6.472, 8.361, 18.54], [6.509, 8.377, 21.151], [3.473, 3.394, 16.73], [1.259, 2.015, 21.445], [7.943, 6.972, 19.262], [1.259, 8.706, 22.966], [8.258, 0.648, 22.92], [4.694, 5.218, 16.305], [9.649, 0.333, 18.662], [10.008, 9.851, 22.543], [3.011, 3.126, 21.159], [10.01, 3.127, 21.157], [8.257, 8.706, 22.963], [4.764, 3.457, 22.97], [5.067, 6.794, 14.924], [1.151, 7.134, 19.358], [4.482, 4.837, 18.712], [1.713, 1.852, 19.24], [4.757, 0.647, 22.915], [10.01, 8.376, 21.153], [3.01, 8.378, 21.153], [3.644, 1.305, 14.261], [8.26, 7.265, 21.438], [3.039, 3.238, 18.694], [9.965, 9.771, 13.74], [4.759, 7.265, 21.439], [3.011, 4.601, 22.546], [2.86, 8.528, 17.934], [1.261, 5.896, 22.914], [9.75, 9.322, 17.24], [6.738, 5.226, 18.744], [7.798, 9.861, 18.877], [3.469, 0.686, 17.088], [3.108, 6.486, 18.765], [3.071, 6.203, 16.828], [8.261, 3.458, 22.97], [9.314, 4.05, 15.02], [10.007, 5.848, 20.958], [5.078, 9.847, 18.986], [8.26, 2.014, 21.445], [6.302, 6.526, 17.258], [1.26, 3.454, 22.973], [3.003, 0.599, 20.959], [6.266, 2.343, 14.661], [3.01, 5.85, 20.959], [10.006, 0.598, 20.96], [3.007, 10.43, 18.857], [4.76, 8.705, 22.966], [6.507, 0.599, 20.959], [6.417, 0.93, 18.855], [4.89, 7.256, 19.375], [1.257, 0.646, 22.918], [6.512, 5.849, 20.956], [6.513, 3.128, 21.156], [3.009, 9.852, 22.544], [10.392, 6.541, 17.24], [7.478, 8.924, 14.056], [3.353, 7.524, 13.261], [6.48, 0.891, 12.899], [1.01, 9.888, 18.949], [6.278, 4.046, 17.002], [3.922, 8.952, 15.976], [7.118, 4.629, 13.574], [4.131, 2.891, 10.673], [8.364, 10.263, 15.837], [6.454, 8.968, 16.627], [7.956, 3.695, 11.523], [8.113, 2.843, 16.322], [2.323, 3.385, 13.723]]}, "structure_after_r2SCAN": {"cell_angstrom": [10.5, 10.5, 28.0], "elements": "O O O O O O O O O O Si O O Si O Si O Si Si Si O O Si O Si Si O O O O O O O O O Si Si Si Si O O O O Si Si Si Si O O O O O O Si O Si Si Si O Si Si O O O Si O O O O O O O Hf O O Hf O O O Hf Hf O Hf O Hf Hf Hf Hf O Hf O O Hf O O O Hf Hf Hf O O O O O O O O O O O O Hf Hf O Hf Hf O O O Hf O O Hf O O O O O Hf O O O O O O Hf O O Hf O O O O Hf O O Na Dy O O Na O Na Na O Na Dy Na", "tags": "00000010100110011001011100111000000101111111001101010010101110101011111111121122221111221121212211222221111222121122121111112121212212212211222211111111111111", "positions_angstrom": [[5.554, 1.892, 6.003], [6.562, 4.452, 5.495], [10.26, 9.547, 7.441], [0.335, 1.472, 8.56], [4.855, 10.169, 7.368], [3.696, 0.195, 5.027], [0.788, 1.668, 13.766], [0.95, 10.071, 5.114], [7.999, 6.811, 14.623], [6.982, 8.707, 7.469], [5.445, 3.518, 6.298], [5.885, 1.786, 16.755], [3.306, 9.421, 10.37], [2.313, 3.588, 5.931], [0.058, 5.784, 7.706], [4.592, 6.613, 9.653], [2.34, 4.449, 11.958], [0.138, 5.9, 6.092], [1.889, 1.726, 8.163], [5.689, 3.888, 13.463], [4.656, 7.613, 8.273], [1.048, 6.703, 11.516], [2.178, 0.716, 13.606], [8.446, 4.294, 9.295], [2.177, 0.62, 5.487], [10.296, 10.442, 8.769], [8.439, 1.765, 13.602], [9.232, 7.948, 12.287], [9.841, 1.338, 11.483], [8.821, 9.131, 5.41], [3.919, 3.954, 5.84], [5.776, 3.847, 7.887], [0.394, 7.495, 5.742], [2.238, 0.575, 7.096], [6.264, 9.827, 5.227], [4.816, 9.159, 10.946], [7.304, 8.705, 5.855], [2.222, 0.09, 10.474], [9.855, 5.3, 9.13], [5.055, 9.954, 12.279], [8.805, 0.084, 9.31], [5.913, 5.603, 9.641], [4.819, 7.516, 11.01], [1.86, 5.398, 10.819], [7.601, 5.665, 5.938], [6.919, 4.729, 8.691], [8.476, 0.775, 10.724], [4.442, 4.462, 14.351], [7.612, 5.646, 7.56], [3.12, 5.908, 9.821], [9.173, 5.46, 5.491], [7.918, 10.07, 11.685], [2.057, 3.175, 7.479], [10.387, 9.056, 5.898], [0.858, 9.906, 9.899], [5.102, 0.3, 5.884], [8.36, 5.396, 13.973], [5.566, 8.991, 8.234], [0.649, 4.671, 9.906], [8.584, 9.253, 12.93], [9.853, 1.183, 13.152], [7.103, 7.134, 5.401], [5.374, 3.1, 12.116], [1.957, 2.213, 5.065], [9.912, 6.668, 11.645], [1.336, 4.87, 5.581], [5.834, 9.53, 9.724], [9.406, 5.461, 12.644], [2.266, 0.738, 11.939], [9.376, 6.524, 10.102], [2.699, 1.388, 9.528], [7.303, 1.827, 10.775], [4.319, 2.59, 15.726], [4.158, 2.603, 19.163], [8.01, 5.023, 18.255], [0.71, 7.813, 21.231], [2.197, 9.76, 14.191], [7.608, 2.392, 19.116], [7.709, 6.448, 22.706], [9.46, 5.148, 22.335], [4.212, 2.564, 21.234], [4.212, 6.445, 22.703], [9.804, 5.969, 18.598], [1.152, 5.16, 18.465], [6.449, 7.927, 15.176], [0.271, 8.813, 17.426], [5.958, 10.397, 22.333], [5.962, 5.152, 22.334], [9.137, 1.95, 16.979], [5.926, 8.894, 18.301], [5.958, 8.924, 20.941], [2.955, 4.044, 16.292], [0.709, 2.562, 21.235], [7.338, 7.529, 19.066], [0.708, 9.253, 22.756], [7.708, 1.195, 22.71], [4.27, 5.728, 16.038], [9.104, 0.803, 18.5], [9.458, 10.399, 22.334], [2.46, 3.674, 20.949], [9.46, 3.674, 20.947], [7.706, 9.254, 22.753], [4.213, 4.005, 22.76], [4.769, 7.181, 14.601], [0.63, 7.629, 19.133], [3.915, 5.322, 18.459], [1.165, 2.388, 19.048], [4.206, 1.195, 22.705], [9.46, 8.924, 20.944], [2.46, 8.926, 20.943], [3.384, 1.661, 14.193], [7.709, 7.812, 21.228], [2.544, 3.624, 18.267], [9.841, 10.082, 13.515], [4.209, 7.813, 21.229], [2.461, 5.148, 22.336], [2.3, 9.144, 17.683], [0.71, 6.444, 22.704], [9.171, 9.8, 17.072], [6.15, 5.784, 18.611], [7.218, 10.382, 18.703], [2.953, 1.651, 17.102], [2.591, 6.938, 18.503], [2.709, 6.831, 16.551], [7.71, 4.005, 22.76], [8.906, 4.375, 15.043], [9.457, 6.396, 20.748], [4.498, 10.374, 18.734], [7.71, 2.562, 21.235], [5.839, 6.979, 17.018], [0.709, 4.002, 22.763], [2.452, 1.147, 20.749], [6.11, 2.66, 14.491], [2.46, 6.397, 20.749], [9.455, 1.146, 20.75], [2.432, 10.997, 18.669], [4.209, 9.253, 22.757], [5.957, 1.147, 20.749], [5.838, 1.45, 18.68], [4.37, 7.729, 19.134], [0.706, 1.194, 22.708], [5.961, 6.397, 20.746], [5.962, 3.675, 20.946], [2.458, 10.4, 22.334], [9.897, 7.039, 17.032], [7.354, 9.32, 13.967], [2.999, 7.881, 13.166], [6.368, 1.175, 12.702], [0.45, 10.39, 18.786], [5.694, 4.448, 16.871], [3.572, 9.422, 15.872], [6.968, 4.868, 13.231], [3.459, 2.768, 11.22], [7.878, 10.899, 15.638], [5.941, 9.435, 16.37], [8.35, 3.626, 11.591], [7.704, 3.434, 16.559], [1.678, 3.87, 14.037]]}, "notes_on_the_results": {"known_limit": "Where our DFT code holds a lanthanide's 4f shell in the core, it uses pslibrary's PAW files with an added f projector. That projector was set by agreement with VASP, so a repeat in VASP isn't wholly independent. "}, "run_times": ["melt and quench of 2 cells with the learned potential PET-MAD, 64 runs (158 atoms): 2,603 to 5,170 s each on 4 vCPUs (AMD EPYC, Intel Xeon).", "r²SCAN relaxation in our DFT code, 127 runs (158 atoms): 119 to 779 s each on 16 vCPUs (AMD EPYC, Intel Xeon).", "HSE06 single point in our DFT code, 4 runs (158 atoms): 431 to 1,361 s each on 16 vCPUs (AMD EPYC, Intel Xeon)."]}